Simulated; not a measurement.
{"formula": "Ba3LaRuIrO9", "space_group": "P6_3mc", "property": "electronic permittivity and Born charges", "method": {"name": "HSE06 perturbation theory, with the ions held, on the structure from r²SCAN, in its magnetic order and averaged over that order's domains", "program": "dft", "known_error": "In our tests of HSE06 on 15 magnetic insulators, beside four in which it gave no value or didn't finish, the electronic permittivity was typically 6% from the measured one, and no crystal's mean error was much over 10%, except in two compounds of Eu, whose values were 20 and 51% too high, but no tested crystal had a moment on a 4d or 5d metal."}, "notes": ["The indices and the reflectance, at normal incidence, hold well below the gap and above the vibrations, and the polarisability is by Clausius and Mossotti's relation. A single permittivity is a mean over directions, and the single index and the reflectance follow from the mean electronic permittivity. The principal indices are listed lowest first, and the birefringence is their spread.", "Tensors have x along a and y in the plane of a and b, and a Born tensor is that of the atom at its site's listed position, with a row for each direction of the field. An element's sites are numbered in the structure's order.", "The structure's stability wasn't tested in HSE06.", "The values leave out spin–orbit coupling.", "The remaining notes are on the crystal's structure and ground state.", "The magnetic orders were compared without spin–orbit coupling, which is strong on Ru, and can change which is lowest.", "r²SCAN can choose the wrong magnetic order, or give one to a crystal that really has none."], "caution": "Some of these results are doubtful; see the notes after them.", "structure": {"cell": {"a": 5.953, "c": 15.048}, "sites": [["Ba", "2a", 0, 0, 0], ["Ba", "2b", "1/3", "2/3", 0.1397], ["Ba", "2b", "1/3", "2/3", 0.8528], ["La", "2a", 0, 0, 0.2476], ["Ru", "2b", "1/3", "2/3", 0.4169], ["Ir", "2b", "1/3", "2/3", 0.5815], ["O", "6c", 0.1795, 0.8205, 0.3466], ["O", "6c", 0.1788, 0.8212, 0.6566], ["O", "6c", 0.4915, 0.5085, 0.4974]], "relaxed_in": "r²SCAN", "starting_structure": "a calculated one from the Materials Project"}, "values": {"electronic_permittivity": 5.4, "refractive_index": 2.32, "principal_refractive_indices": [2.221, 2.221, 2.515], "birefringence": 0.294, "reflectance_below_the_gap": 0.159, "electronic_polarisability_Å3_per_formula_unit": 32.8, "electronic_permittivity_tensor": [[4.93, 0, 0], [0, 4.93, 0], [0, 0, 6.32]], "born_charges_e": [{"site": "Ba1", "mean": 2.59, "tensor": [[3.06, 0, 0], [0, 3.06, 0], [0, 0, 1.65]]}, {"site": "Ba2", "mean": 2.9, "tensor": [[2.97, 0, 0], [0, 2.97, 0], [0, 0, 2.77]]}, {"site": "Ba3", "mean": 2.87, "tensor": [[2.9, 0, 0], [0, 2.9, 0], [0, 0, 2.8]]}, {"site": "La", "mean": 6.0, "tensor": [[5.4, 0, 0], [0, 5.4, 0], [0, 0, 7.21]]}, {"site": "Ru", "mean": 5.22, "tensor": [[4.98, 0, 0], [0, 4.98, 0], [0, 0, 5.71]]}, {"site": "Ir", "mean": 3.45, "tensor": [[3.35, 0, 0], [0, 3.35, 0], [0, 0, 3.64]]}, {"site": "O1", "mean": -2.86, "tensor": [[-3.32, 0.98, -1.52], [0.98, -2.19, 0.88], [-1.9, 1.1, -3.06]]}, {"site": "O2", "mean": -2.84, "tensor": [[-3.3, 0.93, 1.51], [0.93, -2.23, -0.87], [1.55, -0.89, -2.97]]}, {"site": "O3", "mean": -1.98, "tensor": [[-2.43, 0.7, -0.34], [0.7, -1.63, 0.2], [-0.12, 0.07, -1.89]]}]}, "ground_state": {"method": "r²SCAN", "program": "dft", "energy_above_hull_meV_per_atom": 3, "magnetic_order": "antiferromagnetic"}, "notes_on_the_results": {"notes": ["Where the gap without exact exchange is narrow or closed, as it is here, HSE06's electronic permittivity can be far off.", "The remaining notes are on the crystal's structure and ground state.", "The ground state's band edges weren't searched for again with spin–orbit coupling, so its gap with that may be too wide.", "Without a U, the gap in r²SCAN of a compound with moments on an open d shell can be several times too narrow."]}, "run_times": {"this_property": ["HSE06 single point (60 atoms, 12 k-points, spin-polarised): 2.8 min on 16 vCPUs (AMD EPYC).", "HSE06 DFPT permittivity and Born charges with their ground state (60 atoms, 12 k-points, further k-points of its own for the field's response, spin-polarised): 62 min on 32 vCPUs (Intel Xeon).", "Together these used 34 vCPU-hours."]}}